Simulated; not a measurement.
{"formula": "Ti2Pd4Zn3", "space_group": "C2/m", "property": "relaxed structure and formation energy", "method": {"name": "r²SCAN", "program": "dft", "known_error": "On alloys and other crystals with few anions or none in our tests, it missed measured formation enthalpies by 0.05 eV per atom and volumes by 1.5% on average. Its competing phases and elements may have used any of our builds. Put on one zero, their energies agreed within 0.13 meV per atom in nine of ten, but about one magnetic run in fifty ended in another state."}, "notes": ["A learned potential took the relaxation's first steps, and DFT finished it. No distortion of lower symmetry was looked for, except any that an order of spins or orbitals brings, so the crystal may be unstable against one.", "The hull is built from a list of measured and predicted phases of these elements, in the same method. Most of those were relaxed by a learned potential and then loosely by DFT, which in a few left the potential's cell as it was.", "In our tests the cohesive energies of 22 transition metals missed by 0.4 eV per atom on average, and a compound carries its elements' errors in proportion.", "The states at the Fermi level are averaged over about 0.1 eV.", "A label such as Pd1 counts that element's sites, in the structure's order.", "The formation energy is relative to ω-Ti (lower in r²SCAN than its usual form), fcc Pd (ferromagnetic in r²SCAN, unlike the real metal; the moments lower that metal by about 10 meV per Pd atom) and hcp Zn.", "Our list of phases has no other structure of this formula, so none was compared."], "structure": {"cell": {"a": 8.406, "b": 3.881, "c": 8.306, "beta": 105.31}, "sites": [["Ti", "4i", 0.3256, 0, 0.7801], ["Pd", "4i", 0.0151, 0, 0.3315], ["Pd", "4i", 0.3375, 0, 0.1106], ["Zn", "2a", 0, 0, 0], ["Zn", "4i", 0.3416, 0, 0.4437]], "relaxed_in": "r²SCAN", "before_relaxation": {"source": "a calculated one from the Alexandria database", "space_group": "C2/m", "cell": {"a": 8.472, "b": 3.944, "c": 8.345, "beta": 105.5}, "sites": [["Ti", "4i", 0.3254, 0, 0.7802], ["Pd", "4i", 0.0153, 0, 0.331], ["Pd", "4i", 0.3377, 0, 0.1104], ["Zn", "2a", 0, 0, 0], ["Zn", "4i", 0.3416, 0, 0.4428]]}}, "values": {"formation_energy_eV_per_atom": -0.569, "energy_above_hull_meV_per_atom": 21, "cohesive_energy_eV_per_atom": 3.92, "band_gap_eV": 0.0, "states_at_fermi_level_per_eV_per_atom": 0.44, "unenhanced_sommerfeld_coefficient_mJ_per_K2_per_mol_of_atoms": 1.05, "density_g_per_cm3": 9.12, "volume_Å3_per_atom": 14.52, "magnetic_order": "none", "dimensions_of_bonding": 3, "is_polar": false, "nearest_neighbours_Å": {"Zn–Zn": 2.58, "Pd–Zn": 2.66, "Ti–Pd": 2.66}, "neighbours": {"Ti": "7 Pd at 2.66 to 2.77 Å and 5 Zn (4 at 2.80 and 1 at 2.83 Å) [cuboctahedron]", "Pd1": "6 Zn at 2.66 to 2.74 Å, 3 Ti (2 at 2.66 and 1 at 2.77 Å) and 3 Pd (2 at 2.81 and 1 at 2.88 Å) [cuboctahedron]", "Pd2": "4 Ti (2 at 2.67, 1 at 2.72 and 1 at 2.74 Å), 4 Zn (2 at 2.67, 1 at 2.74 and 1 at 2.76 Å) and 4 Pd at 2.81 Å [cuboctahedron]", "Zn1": "8 Pd (4 at 2.67, 2 at 2.72 and 2 at 2.74 Å) and 4 Ti at 2.80 Å [cuboctahedron]", "Zn2": "3 Zn (1 at 2.58 and 2 at 2.79 Å), 6 Pd at 2.66 to 2.76 Å and 3 Ti (2 at 2.80 and 1 at 2.83 Å) [cuboctahedron]"}, "shortest_distances_of_other_pairs_Å": {"Ti–Ti": 3.88}, "lowest_mixture_of_other_formulas": [{"formula": "TiPd2Zn", "space_group": "I4/mmm", "share_of_atoms": 0.741, "formation_energy_eV_per_atom": -0.634, "structure_is_from": "Alexandria"}, {"formula": "PdZn", "space_group": "P4/mmm", "share_of_atoms": 0.148, "formation_energy_eV_per_atom": -0.596, "structure_is_from": "the Materials Project"}, {"formula": "TiZn2", "space_group": "P6_3/mmc", "share_of_atoms": 0.111, "formation_energy_eV_per_atom": -0.29, "structure_is_from": "the Materials Project"}], "energy_above_that_mixture_meV_per_atom": 21}, "notes_on_the_results": {"notes": ["The relaxed crystal is itself among the listed phases, one from Alexandria.", "No lower state came from starting with parallel or opposed spins."]}, "run_times": {"relaxation_and_ground_state": ["The learned potential PET-MAD, first guess at the structure, which DFT may not use (9 atoms): 9 s on 4 vCPUs (AMD EPYC).", "r²SCAN single point, 5 runs (9 atoms): from 10 s (288 k-points, light settings) to 14 s (320 k-points, light settings) on 4 vCPUs (AMD EPYC), summing to 56 s.", "r²SCAN single point, 9 runs: from 8 s (9 atoms, 288 k-points, spin-polarised, light settings) to 24 s (18 atoms, 144 k-points, spin-polarised, light settings) on 16 vCPUs (AMD EPYC), summing to 2.1 min.", "r²SCAN relaxation, 2 runs (9 atoms): 12 s (300 k-points, 6 steps) and 17 s (768 k-points, 4 steps) on 16 vCPUs (AMD EPYC).", "r²SCAN single point with band energies (9 atoms, 320 k-points, bands at 432 k-points): 13 s on 16 vCPUs (AMD EPYC).", "Together these used 49 vCPU-minutes."]}}